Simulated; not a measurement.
{"formula": "Er2Ru3Si5", "space_group": "Ibam", "property": "orbital make-up of the electronic states", "method": {"name": "r²SCAN, with Löwdin's projections of the states", "program": "our DFT code", "known_error": "In our tests on 61 crystals, our DFT code and VASP agreed within 0.05 eV on a centre and 1 point on a share nine times in ten, but another choice of orbitals often changes a share by 10 to 60% of itself, and typically moves a centre by 0.1 eV, or by 0.3 for an early metal's d and 0.7 for a metal's p."}, "notes": ["Our DFT code projects the states on free atoms' orbitals, made orthogonal by Löwdin's method, and our own script averages over energy, so counts and shares are approximate.", "A shell's centre is the mean energy of the middle 80% of its filled states, over all its element's atoms, and its marks are the means around their 10% and 90% points. Its count includes its share of the bonds, so a formally empty shell has one too.", "Energies are from the Fermi level, and states are counted down to −12 eV, or −17 for Er 5d and Si 3p. A shell may have gaps between its marks, so its centre is a mean and needn't be a level. Weight in a distant band can pull a mark far out, and the centre too.", "Densities of states are of both spins, and are converged to about 5%, except beside narrow peaks and in dips. Those at the Fermi level are averaged over about 0.1 eV, so beside a steep edge they take in its tail.", "The rest of the states lies in shells that aren't named, such as most elements' outer s, or in no orbital, as between the atoms. Most metals' empty p shells aren't projected on, so their neighbours' counts and shares take in part of that weight.", "The d shell of Er is wide enough to take in part of the neighbours' states, so its weight in the filled states and at the Fermi level can be too high.", "The remaining notes are on the crystal's structure and ground state.", "Er is calculated as trivalent, with its 4f electrons held in the core, so their moment and levels are left out. Its PAW file is pslibrary's, regenerated with an added f projector that was set by agreement with VASP."], "structure": {"cell": {"a": 9.54, "b": 12.08, "c": 5.543}, "sites": [["Er", "8j", 0.2319, 0.364, 0], ["Ru", "4a", 0, 0, 0.25], ["Ru", "8j", 0.0928, 0.6463, 0], ["Si", "4b", 0.5, 0, 0.25], ["Si", "8g", 0, 0.2076, 0.25], ["Si", "8j", 0.169, 0.0957, 0]], "relaxed_in": "r²SCAN", "starting_structure": "a calculated one from the Materials Project"}, "values": {"filled_shells": {"Er 5d": {"electrons_per_atom": 2.2, "centre_eV": -3.07, "lower_mark_eV": -8.2, "upper_mark_eV": -0.6}, "Ru 4d": {"electrons_per_atom": 7.5, "centre_eV": -2.89, "lower_mark_eV": -5.5, "upper_mark_eV": -1.0}, "Si 3p": {"electrons_per_atom": 2.7, "centre_eV": -4.03, "lower_mark_eV": -7.9, "upper_mark_eV": -1.2}}, "states_at_the_fermi_level_per_eV_per_atom": 0.15, "mean_states_per_eV_per_atom_in_ranges_from_the_fermi_level": {"−1.5 to 0 eV": 0.56, "−0.3 to 0 eV": 0.31, "0 to 0.3 eV": 0.18, "0 to 1.5 eV": 0.34}, "shares_at_the_fermi_level_percent": {"Ru 4d": 41, "Si 3p": 29, "Er 5d": 18, "the rest": 11}, "states_at_the_fermi_level_per_eV_per_atom_of_its_element": {"Er 5d": 0.13, "Ru 4d": 0.2, "Si 3p": 0.085}}, "ground_state": {"method": "r²SCAN", "program": "our DFT code", "energy_above_hull_meV_per_atom": 0, "magnetic_order_without_4f_moments": "none"}, "notes_on_the_results": {"notes": ["Within 1.5 eV of the Fermi level the density of states, per eV and atom and averaged over about 0.1 eV, is highest (0.87) at −1.40 eV. Within 1.5 eV of the Fermi level it is lowest (0.14) at +0.05 eV."]}, "run_times": {"this_property": ["Our DFT code, r²SCAN single point with density of states (20 atoms, 8×8×8 k-mesh, 14×14×14 k-mesh for the density of states): 2.4 min on 16 vCPUs (AMD EPYC)."]}}